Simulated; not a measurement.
{"formula": "Mg2SiO4", "space_group": "Cmc2_1", "property": "point defect", "of": {"defect": "interstitial Mg"}, "method": {"name": "r²SCAN supercell at one k-point, searched from several starting structures in PBEsol, corrected for its size, and set against HSE06's band edges", "program": "VASP 6.6.1, with our DFT code for the band edges and the permittivity, and pydefect 0.10.1 for the correction"}, "notes": ["Charges from +2 to −2 were calculated, in a supercell of 112 atoms whose images lie 10.9 Å apart. There, at one mean-value k-point, away from Γ, VASP relaxed 30 defect structures with PBEsol, and then, with r²SCAN, the best at each charge that the defect held. A relaxation stops, often at its first step in the second functional, once it is predicted to gain under 4 meV more in the first or 8 meV in the second, and that gain is counted. One that runs out of steps may have up to 50 meV left. The size correction (after Kumagai and Oba) uses a static permittivity of 10.6 to 18.4 by axis.", "Only its likeliest places were calculated, so a lower one may have been missed. Only the nearest neighbours are listed, so longer bonds may be left out. HSE06 often makes so wide a gap too narrow, by a few tenths of an eV or, in the widest, by over 2 eV, so levels may lie further from one edge or both than is given, and one just inside the true gap may be missed. The edges' error also passes into the formation energies of charged states, and of those with a shallow or localised carrier.", "The remaining notes are on the crystal's structure and ground state.", "The gap in r²SCAN is typically 20 to 30% too narrow, by our tests."], "caution": "Some of these results are doubtful; see the notes after them.", "structure": {"cell": {"a": 2.765, "b": 9.376, "c": 9.366}, "sites": [["Mg", "4a", 0, 0.1091, 0], ["Mg", "4a", 0, 0.3613, 0.169], ["Si", "4a", 0, 0.373, 0.8143], ["O", "4a", 0, 0.0061, 0.253], ["O", "4a", 0, 0.2477, 0.361], ["O", "4a", 0, 0.2946, 0.642], ["O", "4a", 0, 0.4548, 0.9776]], "relaxed_in": "r²SCAN", "starting_structure": "a calculated one from the Materials Project"}, "values": {"host_band_gap_eV": 6.74, "stable_charges": [2, 0], "further_charges_may_be_stable": true, "transition_levels": [{"charges": "+2/0", "above_valence_band_eV": 4.42, "below_conduction_band_eV": 2.32}], "formation_energy_with_fermi_level_at_valence_band_top_eV": {"+2": -2.81, "0": 6.03}, "formation_energy_with_fermi_level_in_mid_gap_eV": 3.93, "growth_for_these_energies": {"favours_the_defect": "most", "chemical_potentials_from_elements_at_0_K_eV": {"Mg": -1.35}, "in_equilibrium_with": ["the phases into which the crystal would decompose, in its place", "elemental Si", "solid Mg₁₄Si₅O₂₄", "solid MgSiO₃ from the Materials Project"]}, "opposite_growth": {"chemical_potentials_from_elements_at_0_K_eV": {"Mg": -4.92}, "in_equilibrium_with": ["the phases into which the crystal would decompose, in its place", "O₂ gas at 1000 K and 1 bar", "solid Mg₁₄Si₅O₂₄", "solid MgSiO₃ from the Materials Project"], "adds_to_formation_energy_eV": 3.56}}, "ground_state": {"method": "r²SCAN", "program": "our DFT code", "energy_above_hull_meV_per_atom": 208, "magnetic_order": "none"}, "notes_on_the_results": {"notes": ["Aligned by the mean electrostatic potential, HSE06's valence-band top lies 0.91 eV below r²SCAN's, and its conduction-band bottom 0.12 eV above r²SCAN's, whose gap is 5.71 eV with the supercell's settings. Unless it is said below, a deep level stays put while those edges move, so its depth changes by that edge's shift.", "The level (+2/0) takes more than one electron at once (negative U), and there the charge +1 lies 1.05 eV higher.", "At a charge of +2, it has 6 O at 1.87 to 2.13 Å, and one Si atom has moved 2.2 Å away from it. At a charge of 0, it has 6 O at 1.82 to 2.18 Å, and one Si atom has moved 1.9 Å away from it. At a charge of −1, with one unpaired electron and 54% of the atoms' spin on one Si and one O, it has 6 O at 1.93 to 2.14 Å, and one Si atom has moved 3.1 Å away from it. At a charge of −2, it has 6 O at 1.90 to 2.14 Å, and one Si atom has moved 3.0 Å away from it.", "Lower forms of this crystal don't count as competing phases. So where a listed phase is only such a form with defects in it, as judged by its atoms' distances to their neighbours, its energy is raised by this crystal's height above that form. These energies put the crystal 180 meV per atom above its competing phases of other formulas, so it is taken as level with them, which narrows the chemical potentials' range or fixes them. From its element at 0 K, whatever else that would form, it costs 1.35 eV less.", "The following capture's numbers are only for information, and aren't settled, since the energy of one of its two charges isn't. At a charge of −1 the defect can capture a hole from the valence-band top, which frees 5.73 eV. Its luminescence isn't settled, since the runs of the two charges have the added atom or a neighbour in quite different places, which may be other forms, or only other sites of the same kind, so these numbers are only for information. The atoms then move, and give 2.52 eV to phonons, so the emission peaks at 3.22 eV. Of that relaxation, 0.47 eV is the correction for the cell's size, mostly for the ions' polarisation beyond it. The motion and its forces are only those within the cell. By the forces that set off that motion, the phonons' mean energy is 58 meV, and so the Huang–Rhys factor is 43. That makes the band 0.90 eV wide at half its height in the cold, and 1.00 eV at 300 K. The two states' parabolas cross 1.0 eV up, which is the classical barrier to capture without light. Any error in HSE06's gap passes into these energies.", "At a charge of −1 or −2 the defect has more electrons than its kind usually holds. The extra electrons may be trapped on the host's atoms beside it, and no run shows whether they would be lower if trapped far away. At charges of +2, 0 and −2, six of the structures began with this Mg exchanged with a nearby Si. Low-lying results were relaxed at neighbouring charges too. The promising ones were relaxed with r²SCAN too, and were to count only where they lay over 0.05 eV below the best other structure. In VASP's runs with r²SCAN, those led to a lower structure than the rest of the search did, by 0.83 eV at +2, 1.24 eV at +1, 2.61 eV at 0, 3.13 eV at −1 and 4.74 eV at −2. At +2, +1, 0, −1 and −2 this Mg has taken the place of one Si, and lies 0.02 to 0.38 Å from that site. So the defect is there really Mg on Si's site, with an interstitial Si 2.29 to 3.03 Å away. At +2 that Si has 4 O at 1.59 to 1.62 Å. At 0 that Si is bonded to one of the host's Si, at 2.10 Å. At −1 that Si is bonded to one of the host's Si, at 2.10 Å. At −2 that Si is bonded to one of the host's Si, at 2.09 Å. No barrier between the forms was calculated, so a higher one may persist, with other levels. Once this Mg has the site of one Si, and that atom lies about 3.2 Å away or more, the two are taken as separate defects, and aren't counted here. Those may together cost less.", "Where this defect's charge is +2 or +1, an atom has left its site, or a carrier lies some way off, so the defect has no clear centre. The size correction's point charge is then put at whichever of several places, among the defect's parts, makes the correction largest. One point charge describes so extended a defect only roughly, so those energies and their levels are less sure.", "A charge more negative than 0 would be unusual for this defect, and isn't counted. Whether a charge more negative than 0 is stable isn't known, since that turns on an energy that this method can't give.", "These numbers aren't settled, and are only for information. With the Fermi level at the valence-band top, the formation energy came out at 11.77 eV at a charge of −1 and 17.50 eV at −2. Counted from the valence-band top, the runs put the level (0/−1) at 5.73 eV and the level (−1/−2) at 5.74 eV.", "With the Fermi level at the valence-band top, the formation energy is 2.66 eV at a charge of +1. By these runs that charge is never stable.", "O₂ is taken as no richer than at 1000 K and 1 bar, and all else is at 0 K. With the Fermi level less than 1.41 eV above the valence-band top its energy is below zero, so it would form until it had pushed the Fermi level back. No growth is in equilibrium with so unstable a crystal. Its own atoms' chemical potentials are on average 0.18 eV higher than those that are used, and one element's may be many times that, which would shift the formation energies, but not the levels.", "The remaining notes are on the crystal's structure and ground state.", "The crystal lies 208 meV per atom above another structure of this formula, a measured one (COD 9014297) in space group Pnma."], "on_the_method": {"known_error": "This sort of defect wasn't checked systematically, but donors' levels deeper than 0.1 eV were 0.4 eV from measured ones on average, and anion vacancies' 0.6 eV; formation energies were 0.5 eV off for Schottky and Frenkel pairs, nearly all in halides, and a like calculation of neutral oxygen vacancies was 0.8 eV off."}}, "run_times": {"this_property": ["Our DFT code, r²SCAN single point (14 atoms, 80 k-points): 11 s on 4 vCPUs (AMD EPYC).", "Our DFT code, HSE06 single point with band energies (14 atoms, 40 k-points, bands at 1 k-point): 22 s on 16 vCPUs (AMD EPYC).", "Our DFT code, r²SCAN single point with band energies (14 atoms, 225 k-points, bands at 4 k-points): 17 s on 4 vCPUs (AMD EPYC).", "Our DFT code, r²SCAN DFPT Γ-point phonons, permittivity and Born charges with their ground state (14 atoms, 80 k-points, further k-points of its own for the field's response): 29 s on 16 vCPUs (AMD EPYC).", "pydefect, finite-size charge corrections, 32 runs: 1 to 4 s each on 4 vCPUs, summing to 94 s.", "Its runs, timed or not, include those on the perfect crystal, and any on an element, but not those behind its hull of competing phases."]}}